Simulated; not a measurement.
{"formula": "FeNiPt2", "space_group": "I4/mmm", "property": "orbital make-up of the electronic states", "method": {"name": "r²SCAN, with Löwdin's projections of the states", "program": "our DFT code", "known_error": "In our tests on 61 crystals, our DFT code and VASP agreed within 0.05 eV on a centre and 1 point on a share nine times in ten, but another choice of orbitals often changes a share by 10 to 60% of itself, and typically moves a centre by 0.1 eV, or by 0.3 for an early metal's d and 0.7 for a metal's p."}, "notes": ["Our DFT code projects the states on free atoms' orbitals, made orthogonal by Löwdin's method, and our own script averages over energy, so counts and shares are approximate.", "A shell's centre is the mean energy of the middle 80% of its filled states, over all its element's atoms, and its marks are the means around their 10% and 90% points. Its count includes its share of the bonds, so a formally empty shell has one too.", "Energies are from the Fermi level, and states are counted down to −12 eV. A shell may have gaps between its marks, so its centre is a mean and needn't be a level. Weight in a distant band can pull a mark far out, and the centre too.", "Densities of states are of both spins, and are converged to about 5%, except beside narrow peaks and in dips. Those at the Fermi level are averaged over about 0.1 eV, so beside a steep edge they take in its tail.", "The rest of the states lies in shells that aren't named, such as most elements' outer s, or in no orbital, as between the atoms. Most metals' empty p shells aren't projected on, so their neighbours' counts and shares take in part of that weight.", "These states are calculated without spin–orbit coupling, which would split Pt 5d.", "The remaining notes are on the crystal's structure and ground state.", "r²SCAN puts the magnetic metals Cr, Fe and Co too low in energy beside many of their compounds, so one that has been made can seem unstable, most of all where that element is among its competing phases.", "r²SCAN can give a metal moments that are too large, or that the real one lacks, and can choose the wrong order."], "caution": "The crystal's structure or ground state is in some doubt; see the notes after the results.", "values": {"filled_shells": {"Fe 3d": {"electrons_per_atom": 6.4, "centre_eV": -3.74, "lower_mark_eV": -5.8, "upper_mark_eV": -1.1}, "Ni 3d": {"electrons_per_atom": 8.8, "centre_eV": -1.98, "lower_mark_eV": -4.3, "upper_mark_eV": -0.6}, "Pt 5d": {"electrons_per_atom": 9.0, "centre_eV": -3.8, "lower_mark_eV": -6.1, "upper_mark_eV": -1.3}}, "states_at_the_fermi_level_per_eV_per_atom": 0.85, "mean_states_per_eV_per_atom_in_ranges_from_the_fermi_level": {"−1.5 to 0 eV": 1.23, "−0.3 to 0 eV": 0.79, "0 to 0.3 eV": 0.77, "0 to 1.5 eV": 0.86}, "shares_at_the_fermi_level_percent": {"Ni 3d": 49, "Pt 5d": 24, "Fe 3d": 16, "the rest": 11}, "states_at_the_fermi_level_per_eV_per_atom_of_its_element": {"Fe 3d": 0.54, "Ni 3d": 1.69, "Pt 5d": 0.4}}, "structure": {"cell": {"a": 3.862, "c": 7.248}, "sites": [["Fe", "2a", 0, 0, 0], ["Ni", "2b", 0, 0, 0.5], ["Pt", "4d", 0, 0.5, 0.25]], "relaxed_in": "r²SCAN", "starting_structure": "a calculated one from the Alexandria database"}, "ground_state": {"method": "r²SCAN", "program": "our DFT code", "energy_above_hull_meV_per_atom": 17, "magnetic_order": "ferromagnetic"}, "notes_on_the_results": {"notes": ["Within 1.5 eV of the Fermi level the density of states, per eV and atom and averaged over about 0.1 eV, is highest (2.00) at −1.00 eV. Within 1.5 eV of the Fermi level it is lowest (0.48) at +0.50 eV.", "The remaining notes are on the crystal's structure and ground state.", "The crystal lies 17 meV per atom above another structure of this formula, one from the Materials Project in space group P4/mmm."]}, "run_times": {"this_property": ["Our DFT code, r²SCAN single point with density of states (4 atoms, 10×10×10 k-mesh, 19×19×19 k-mesh for the density of states, spin-polarised): 21 s on 16 vCPUs (AMD EPYC)."]}}